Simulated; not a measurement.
{"formula": "Ni2MnIn", "space_group": "Fm-3m", "property": "relaxed structure and ground state", "method": {"name": "LDA", "program": "dft", "in_general": "The crystal is relaxed with density functional theory in a plane-wave PAW code, using LDA, the local density approximation, with spin. DFT starts from a learned potential's guess (PET-MAD or PET-OMat) where that lies near the starting structure, and from the starting structure too where the guess goes far. A few collinear magnetic orders are tried wherever a moment survives, and the relaxation keeps the starting symmetry unless such an order lowers it. All this is at 0 K, for perfectly ordered crystals, without zero-point energy, spin–orbit coupling, a Hubbard U or long-range dispersion forces.", "caveats": ["Its PAW files were made for PBE, and in tests two programs' LDA formation energies typically differed by 0.01 eV per atom, and by 0.02 in oxides."]}, "values": {"volume_Å3_per_atom": 12.7, "density_g_per_cm3": 9.39, "formation_energy_eV_per_atom": 0.004, "band_gap_eV": 0.0, "magnetic_order": "ferromagnetic", "net_spin_moment_μB_per_formula_unit": 3.95, "largest_atomic_spin_moment_μB": 3.23}, "structure": {"cell": {"a": 5.878}, "sites": [["Ni", "8c", 0.25, 0.25, 0.25], ["Mn", "4a", 0, 0, 0], ["In", "4b", 0.5, 0.5, 0.5]], "relaxed_in": "LDA", "starting_structure": "a measured one from the Crystallography Open Database", "before_relaxation": {"space_group": "Fm-3m", "cell": {"a": 6.075}, "sites": [["Ni", "8c", 0.25, 0.25, 0.25], ["Mn", "4a", 0, 0, 0], ["In", "4b", 0.5, 0.5, 0.5]]}}, "measured": ["Measured at an unlisted temperature: a = 6.075 Å (Buschow et al., Journal of Magnetism and Magnetic Materials 38, 1, 1983; COD 1537968). The relaxed volume is 9.4% smaller."], "notes_on_the_results": {"notes": ["Relaxed Ni₂MnIn: space group Fm-3m, 4 atoms in the primitive cell, 12.70 Å³ per atom, 9.39 g/cm³", "Neighbours: Ni has 4 In at 2.55 Å, 4 Mn at 2.55 Å and 6 Ni at 2.94 Å. Mn has 8 Ni at 2.55 Å and 6 In at 2.94 Å. In has 8 Ni at 2.55 Å and 6 Mn at 2.94 Å.", "Formation energy: 0.004 eV per atom, from ferromagnetic fcc Ni (space group Fm-3m), α-Mn (space group I-43m) and tetragonal In (space group I4/mmm).", "Magnetism: ferromagnetic, with a net moment of 3.95 μB per formula unit (μ₀M = 0.906 T). The moments within atomic spheres, whose radii are about 0.4 of each atom's shortest bond and so grow with it, are Ni 0.33, Mn 3.23 μB.", "This is the lowest state found from six collinear starts. On the structure relaxed from parallel spins, rougher runs with fewer k-points give the states these energies in meV per Mn, by the share of Mn–Mn pairs that are opposed: parallel, 0; 1/4 at 4.16 Å and half at 5.88 Å, +49; half at 4.16 Å and all at 5.88 Å, +61; 2/3 at 4.16 Å and 1/3 at 5.88 Å, +63. With each relaxed and with the full k-points, the best other state of short period lies 60 meV per Mn higher. An order that turns over less often, as with two layers up and two down, or unevenly, as with one spin in four, lies closer to parallel spins, at +49 meV per Mn in the rougher runs, but isn't counted as the best other state. The list leaves out further states, from +78 up.", "Band gap (LDA): none, so it is a metal. The density of states at the Fermi level, averaged over about 0.1 eV, is 0.63 per eV per atom. Its spin polarisation is 27%, in favour of the minority spin."]}, "run_times": {"this_calculation": ["LDA single point, 9 runs (spin-polarised): from 4 s (4 atoms, 6×6×6 k-mesh) to 24 s (16 atoms, 216 k-points, light settings) on 4 vCPUs, summing to 90 s.", "LDA relaxation, 2 runs (4 atoms, spin-polarised): 7 s (9×9×9 k-mesh, 5 steps) and 18 s (16×16×16 k-mesh, 4 steps) on 4 vCPUs.", "LDA relaxation (8 atoms, 864 k-points, spin-polarised, 4 steps): 8 s on 16 vCPUs (AMD EPYC).", "LDA single point (4 atoms, 9×9×9 k-mesh, spin-polarised, light settings): 5 s on 4 vCPUs (Intel Xeon).", "LDA single point with band energies (4 atoms, 16×16×16 k-mesh, bands at 145 k-points, spin-polarised): 13 s on 4 vCPUs (Intel Xeon).", "Together these used 11 vCPU-minutes."]}}